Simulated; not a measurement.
{"formula": "ZrC", "space_group": "Fm-3m", "property": "relaxed structure and ground state", "method": {"name": "r²SCAN0", "program": "dft", "in_general": "The crystal is relaxed with density functional theory in a plane-wave PAW code, using r²SCAN0, a hybrid of r²SCAN with a quarter of exact exchange, with spin. DFT starts from a learned potential's guess (PET-MAD or PET-OMat) where that lies near the starting structure, and from the starting structure too where the guess goes far. A few collinear magnetic orders are tried wherever a moment survives, and the relaxation keeps the starting symmetry unless such an order lowers it. All this is at 0 K, for perfectly ordered crystals, without zero-point energy, spin–orbit coupling, a Hubbard U or long-range dispersion forces. Here r²SCAN relaxes each crystal first and searches its magnetic orders. r²SCAN0 then relaxes it again on a coarser k-mesh, and its energy is corrected to the usual mesh by the change that r²SCAN shows between the two. In HSE06, where we tested it, that leaves an error of about 2 meV per atom in an insulator, and up to 20 in a metal. Where both functionals give a crystal no moments and a gap of over 0.15 eV, and r²SCAN shows that the coarser mesh displaces its structure, that is corrected in the same way."}, "notes": ["r²SCAN0 began from r²SCAN's result, and ran on a coarser k-mesh. Its energy is corrected to the usual mesh by the change that r²SCAN shows between the two, which in a metal leaves it uncertain by 5 to 20 meV per atom."], "values": {"volume_Å3_per_atom": 12.96, "density_g_per_cm3": 6.61, "formation_energy_eV_per_atom": -1.06, "band_gap_eV": 0.0, "magnetic_order": "none"}, "structure": {"cell": {"a": 4.698}, "sites": [["Zr", "4a", 0, 0, 0], ["C", "4b", 0.5, 0.5, 0.5]], "relaxed_in": "r²SCAN0", "starting_structure": "a measured one from the Crystallography Open Database", "before_relaxation": {"space_group": "Fm-3m", "cell": {"a": 4.7}, "sites": [["Zr", "4a", 0, 0, 0], ["C", "4b", 0.5, 0.5, 0.5]]}}, "measured": ["Measured at 298 K: a = 4.700 Å (Journal of Solid State Chemistry, 2012; COD 1562921). The relaxed volume is 0.1% smaller."], "notes_on_the_results": {"notes": ["Relaxed ZrC: space group Fm-3m, 2 atoms in the primitive cell, 12.96 Å³ per atom, 6.61 g/cm³", "Neighbours: Zr has 6 C at 2.35 Å and 12 Zr at 3.32 Å [ZrC₆ octahedron]. C has 6 Zr at 2.35 Å.", "Formation energy: −1.060 eV per atom, from ω-Zr (space group P6/mmm; r²SCAN0 puts this form 18 meV per atom lower than hcp Zr) and graphite (space group P6_3/mmc).", "Magnetism: no moments. No lower state with moments came from a search in r²SCAN.", "r²SCAN had relaxed the crystal to 13.07 Å³ per atom.", "Band gap (r²SCAN0): none, so it is a metal."]}, "run_times": {"this_calculation": ["r²SCAN single point, 6 runs (2 atoms): from 1 s (2,000 k-points, light settings) to 3 s (2,000 k-points, spin-polarised, light settings) on 4 vCPUs (Intel Xeon), summing to 11 s.", "r²SCAN relaxation, 2 runs (2 atoms, 4 steps): 6 s (15×15×15 k-mesh) and 6 s (20×20×20 k-mesh) on 4 vCPUs (Intel Xeon).", "r²SCAN0 relaxation (2 atoms, 12×12×12 k-mesh, 4 steps): 2.1 min on 16 vCPUs (Intel Xeon).", "Together these used 35 vCPU-minutes."]}}